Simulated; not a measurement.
{"formula": "Cs2GeI2Br2", "space_group": "I4/mmm", "property": "relaxed structure and formation energy", "method": {"name": "r²SCAN+rVV10", "program": "dft"}, "notes": ["A learned potential took the relaxation's first steps, and DFT finished it. No distortion of lower symmetry was looked for, except any that an order of spins or orbitals brings, so the crystal may be unstable against one.", "The values with spin–orbit coupling rest on a further run, with no atom moved. All the others leave it out.", "The hull is built from a list of measured and predicted phases of these elements, in the same method. Most of those were relaxed by a learned potential and then loosely by DFT, which in a few left the potential's cell as it was.", "Our list of phases has no other structure of this formula, so none was compared.", "The gap of a halide in r²SCAN+rVV10 is typically 25 to 35% too narrow, by our tests."], "values": {"formation_energy_eV_per_atom": -1.333, "energy_above_hull_meV_per_atom": 0, "cohesive_energy_eV_per_atom": 2.97, "band_gap_eV": 1.38, "gap_is_direct": true, "least_direct_gap_eV": 1.38, "density_g_per_cm3": 4.36, "volume_Å3_per_atom": 40.89, "magnetic_order": "none", "formation_energy_with_spin_orbit_eV_per_atom": -1.324, "band_gap_with_spin_orbit_eV": 1.3, "least_direct_gap_with_spin_orbit_eV": 1.3, "dimensions_of_bonding": 3, "is_polar": false, "nearest_neighbours_Å": {"Ge–Br": 2.77, "Ge–I": 3.02, "Cs–Br": 3.74}, "neighbours": {"Cs": "4 Br at 3.74 Å and 5 I (1 at 3.82 and 4 at 3.95 Å)", "Ge": "4 Br at 2.77 Å and 2 I at 3.02 Å [GeBr₄I₂ octahedron]", "I": "1 Ge at 3.02 Å and 5 Cs (1 at 3.82 and 4 at 3.95 Å)", "Br": "2 Ge at 2.77 Å (180° apart) and 4 Cs at 3.74 Å"}, "lowest_mixture_of_other_formulas": [{"formula": "CsGeI3", "space_group": "R3m", "share_of_atoms": 0.476, "formation_energy_eV_per_atom": -0.933, "structure_is_from": "the Materials Project"}, {"formula": "CsBr", "space_group": "Pm-3m", "share_of_atoms": 0.286, "formation_energy_eV_per_atom": -2.06, "structure_is_from": "the Materials Project"}, {"formula": "CsGeBr3", "space_group": "R3m", "share_of_atoms": 0.238, "formation_energy_eV_per_atom": -1.239, "structure_is_from": "the Materials Project"}], "energy_above_that_mixture_meV_per_atom": -5}, "structure": {"cell": {"a": 5.533, "c": 18.696}, "sites": [["Cs", "4e", 0, 0, 0.3657], ["Ge", "2a", 0, 0, 0], ["I", "4e", 0, 0, 0.1613], ["Br", "4c", 0, 0.5, 0]], "relaxed_in": "r²SCAN+rVV10", "before_relaxation": {"source": "a calculated one from the Open Quantum Materials Database", "space_group": "I4/mmm", "cell": {"a": 5.653, "c": 19.092}, "sites": [["Cs", "4e", 0, 0, 0.3654], ["Ge", "2a", 0, 0, 0], ["I", "4e", 0, 0, 0.1597], ["Br", "4c", 0, 0.5, 0]]}}, "notes_on_the_results": {"notes": ["Through its 2 I and 4 Br, Ge shares corners with 4 Ge (Ge–Br–Ge 180°). That count leaves out Cs.", "The formation energy is relative to bcc Cs, diamond Ge, solid I₂ and solid Br₂.", "The relaxed crystal is itself among the listed phases, one from our own calculations.", "No moments survive from a start with parallel spins.", "The band gap is direct, at the zone-boundary point k = (0.5, 0.5, 0). Here k is in the reciprocal axes of the conventional cell."], "on_the_method": {"known_error": "On compounds with a large volume per atom in our tests, it missed measured formation enthalpies by 0.06 eV per atom and volumes by 1.7% on average. Its competing phases and elements may have used any of our builds. Put on one zero, their energies agreed within 0.13 meV per atom in nine of ten, but about one magnetic run in fifty ended in another state."}}, "run_times": {"relaxation_and_ground_state": ["The learned potential PET-MAD, first guess at the structure, which DFT may not use (7 atoms): 11 s on 4 vCPUs (AMD EPYC).", "r²SCAN+rVV10 single point, 2 runs (7 atoms, 32 k-points): 5 s and 7 s (spin-polarised) on 4 vCPUs (AMD EPYC).", "r²SCAN+rVV10 relaxation (7 atoms, 32 k-points, 6 steps): 7 s on 4 vCPUs (AMD EPYC).", "r²SCAN+rVV10 relaxation (7 atoms, 147 k-points, 6 steps): 10 s on 16 vCPUs (AMD EPYC).", "r²SCAN+rVV10 single point with band energies, 6 runs (7 atoms, 32 k-points): from 5 s (bands at 7 k-points) to 13 s (bands at 16 k-points) on 4 vCPUs, summing to 48 s.", "r²SCAN+rVV10+SOC single point with band energies (7 atoms, 32 k-points, bands at 7 k-points): 6 s on 16 vCPUs (AMD EPYC).", "Together these used 9.5 vCPU-minutes."]}}